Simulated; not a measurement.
{"formula": "Ta5Ru4Rh", "space_group": "P4/mmm", "property": "relaxed structure and formation energy", "method": {"name": "r²SCAN", "program": "dft", "known_error": "On alloys and other crystals with few anions or none in our tests, it missed measured formation enthalpies by 0.05 eV per atom and volumes by 1.5% on average. Its competing phases and elements may have used any of our builds. Put on one zero, their energies agreed within 0.13 meV per atom in nine of ten, but about one magnetic run in fifty ended in another state."}, "notes": ["A learned potential took the relaxation's first steps, and DFT finished it. No distortion of lower symmetry was looked for, except any that an order of spins or orbitals brings, so the crystal may be unstable against one.", "The values with spin–orbit coupling rest on a further run, with no atom moved. All the others leave it out.", "The hull is built from a list of measured and predicted phases of these elements, in the same method. Most of those were relaxed by a learned potential and then loosely by DFT, which in a few left the potential's cell as it was.", "In our tests the cohesive energies of 22 transition metals missed by 0.4 eV per atom on average, and a compound carries its elements' errors in proportion.", "The states at the Fermi level are averaged over about 0.1 eV.", "A label such as Ta1 counts that element's sites, in the structure's order.", "The formation energy is relative to bcc Ta, hcp Ru and fcc Rh.", "Our list of phases has no other structure of this formula, so none was compared."], "values": {"formation_energy_eV_per_atom": -0.373, "energy_above_hull_meV_per_atom": 75, "cohesive_energy_eV_per_atom": 7.41, "band_gap_eV": 0.0, "states_at_fermi_level_per_eV_per_atom": 0.76, "unenhanced_sommerfeld_coefficient_mJ_per_K2_per_mol_of_atoms": 1.8, "density_g_per_cm3": 14.84, "volume_Å3_per_atom": 15.79, "magnetic_order": "none", "formation_energy_with_spin_orbit_eV_per_atom": -0.381, "band_gap_with_spin_orbit_eV": 0.0, "states_at_fermi_level_with_spin_orbit_per_eV_per_atom": 0.77, "dimensions_of_bonding": 3, "is_polar": false, "nearest_neighbours_Å": {"Ta–Ru": 2.66, "Ta–Rh": 2.81}, "neighbours": {"Ta1": "8 Ru at 2.82 Å and 6 Ta (4 at 3.01 and 2 at 3.44 Å)", "Ta2": "8 Ru (4 at 2.66 and 4 at 2.68 Å) and 6 Ta (4 at 3.01, 1 at 3.42 and 1 at 3.44 Å)", "Ta3": "4 Ru at 2.79 Å, 4 Rh at 2.81 Å and 5 Ta (4 at 3.01 and 1 at 3.42 Å)", "Ru1": "8 Ta (4 at 2.66 and 4 at 2.82 Å) and 5 Ru (4 at 3.01 and 1 at 3.21 Å)", "Ru2": "8 Ta (4 at 2.68 and 4 at 2.79 Å) and 5 Ru (4 at 3.01 and 1 at 3.21 Å)", "Rh": "8 Ta at 2.81 Å and 4 Rh at 3.01 Å [cuboctahedron]"}, "shortest_distances_of_other_pairs_Å": {"Ru–Rh": 3.63}, "lowest_mixture_of_other_formulas": [{"formula": "TaRu", "space_group": "P2/m", "share_of_atoms": 0.8, "formation_energy_eV_per_atom": -0.429, "structure_is_from": "our own calculations"}, {"formula": "TaRh2", "space_group": "I4_1/amd", "share_of_atoms": 0.12, "formation_energy_eV_per_atom": -0.633, "structure_is_from": "our own calculations"}, {"formula": "Ta3Rh", "space_group": "Pm-3n", "share_of_atoms": 0.08, "formation_energy_eV_per_atom": -0.364, "structure_is_by_analogy": true}], "energy_above_that_mixture_meV_per_atom": 75}, "structure": {"cell": {"a": 3.014, "c": 17.386}, "sites": [["Ta", "1a", 0, 0, 0], ["Ta", "2g", 0, 0, 0.198], ["Ta", "2g", 0, 0, 0.3949], ["Ru", "2h", 0.5, 0.5, 0.1064], ["Ru", "2h", 0.5, 0.5, 0.2911], ["Rh", "1d", 0.5, 0.5, 0.5]], "relaxed_in": "r²SCAN", "before_relaxation": {"source": "a calculated one from the Alexandria database", "space_group": "P4/mmm", "cell": {"a": 3.024, "c": 17.621}, "sites": [["Ta", "1a", 0, 0, 0], ["Ta", "2g", 0, 0, 0.1978], ["Ta", "2g", 0, 0, 0.3949], ["Ru", "2h", 0.5, 0.5, 0.105], ["Ru", "2h", 0.5, 0.5, 0.2927], ["Rh", "1d", 0.5, 0.5, 0.5]]}}, "notes_on_the_results": {"notes": ["No lower state came from starting with parallel or opposed spins."]}, "run_times": {"relaxation_and_ground_state": ["The learned potential PET-MAD, first guess at the structure, which DFT may not use (10 atoms): 14 s on 4 vCPUs (AMD EPYC).", "r²SCAN single point, 10 runs: from 9 s (10 atoms, 196 k-points, light settings) to 44 s (20 atoms, 98 k-points, spin-polarised, light settings) on 4 vCPUs, summing to 3.2 min.", "r²SCAN single point, 3 runs (20 atoms, spin-polarised, light settings): from 11 s (100 k-points) to 27 s (128 k-points) on 16 vCPUs (AMD EPYC), summing to 50 s.", "r²SCAN relaxation, 2 runs (10 atoms): 12 s (512 k-points, 6 steps) and 14 s (324 k-points, 7 steps) on 16 vCPUs (AMD EPYC).", "r²SCAN single point with band energies (10 atoms, 324 k-points, bands at 155 k-points): 10 s on 16 vCPUs (AMD EPYC).", "r²SCAN single point with density of states (10 atoms, 162 k-points, 1,296-point k-mesh for the density of states): 23 s on 4 vCPUs (AMD EPYC).", "r²SCAN+SOC single point with density of states (10 atoms, 162 k-points, 1,296-point k-mesh for the density of states): 21 s on 16 vCPUs (AMD EPYC).", "Together these used 44 vCPU-minutes."]}}